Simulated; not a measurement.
{"formula": "BiCdS2Cl", "space_group": "Pnma", "property": "orbital make-up of the electronic states", "method": {"name": "r²SCAN, with Löwdin's projections of the states", "program": "our DFT code", "known_error": "In our tests on 61 crystals, our DFT code and VASP agreed within 0.05 eV on a centre and 1 point on a share nine times in ten, but another choice of orbitals often changes a share by 10 to 60% of itself, and typically moves a centre by 0.1 eV, or by 0.3 for an early metal's d and 0.7 for a metal's p."}, "notes": ["Our DFT code projects the states on free atoms' orbitals, made orthogonal by Löwdin's method, and our own script averages over energy, so counts and shares are approximate.", "A shell's centre is the mean energy of the middle 80% of its filled states, over all its element's atoms, and its marks are the means around their 10% and 90% points. Its count includes its share of the bonds, so a formally empty shell has one too.", "In our tests against measurement (in arXiv:1505.05245 and arXiv:2007.11150), r²SCAN put the d states of Zn and Cd 1.6 to 3.2 eV too high.", "Energies are from the valence-band top, and states are counted down to −17 eV. A shell may have gaps between its marks, so its centre is a mean and needn't be a level. Weight in a distant band can pull a mark far out, and the centre too.", "The shares of the highest filled and the lowest empty state are means over any states that are degenerate with them. Those within 0.3 eV can differ, since a flatter band nearby can outweigh that state.", "The rest of the states lies in shells that aren't named, such as most elements' outer s, or in no orbital, as between the atoms. Most metals' empty p shells aren't projected on, so their neighbours' counts and shares take in part of that weight.", "These states are calculated without spin–orbit coupling, which would split Bi 6p.", "The remaining notes are on the crystal's structure and ground state.", "Without spin–orbit coupling, the gap in r²SCAN of a compound of Pb, Bi or Po can be far wider than the real one, as it is in PbTe and Bi₂Te₃.", "With spin–orbit coupling a gap in r²SCAN is usually too narrow, so it needn't be nearer the real one than the gap without."], "values": {"filled_shells": {"Bi 6s": {"electrons_per_atom": 1.9, "centre_eV": -9.72, "lower_mark_eV": -13.3, "upper_mark_eV": -3.5}, "Bi 6p": {"electrons_per_atom": 2.2, "centre_eV": null, "lower_mark_eV": null, "upper_mark_eV": -1.3}, "Cd 4d": {"electrons_per_atom": 10.0, "centre_eV": -7.49, "lower_mark_eV": -7.7, "upper_mark_eV": -7.2}, "S 3p": {"electrons_per_atom": 4.8, "centre_eV": -1.96, "lower_mark_eV": -4.8, "upper_mark_eV": -0.4}, "Cl 3p": {"electrons_per_atom": 5.7, "centre_eV": -2.29, "lower_mark_eV": -4.0, "upper_mark_eV": -1.1}}, "shares_within_0.3_eV_of_the_valence_band_top_percent": {"S 3p": 81, "Cl 3p": 7, "Bi 6s": 5, "Cd 4d": 3, "Bi 6p": 2, "the rest": 2}, "shares_within_0.3_eV_of_the_conduction_band_bottom_percent": {"Bi 6p": 60, "S 3p": 12, "Cl 3p": 2, "Bi 6s": 1, "the rest": 25}, "shares_of_the_highest_filled_state_percent": {"S 3p": 80, "Cl 3p": 7, "Cd 4d": 5, "Bi 6s": 3, "Bi 6p": 2, "the rest": 3}, "shares_of_the_lowest_empty_state_percent": {"Bi 6p": 66, "S 3p": 5, "Cl 3p": 2, "Bi 6s": 1, "the rest": 25}}, "structure": {"cell": {"a": 9.566, "b": 3.991, "c": 12.67}, "sites": [["Bi", "4c", 0.1952, 0.25, 0.0278], ["Cd", "4c", 0.4984, 0.25, 0.7624], ["S", "4c", 0.2538, 0.25, 0.6685], ["S", "4c", 0.447, 0.25, 0.3886], ["Cl", "4c", 0.0701, 0.25, 0.3923]], "relaxed_in": "r²SCAN", "starting_structure": "a measured one from the Crystallography Open Database"}, "ground_state": {"method": "r²SCAN", "program": "our DFT code", "energy_above_hull_meV_per_atom": 0, "magnetic_order": "none"}, "notes_on_the_results": {"notes": ["Part of Bi 6p lies far down, among the s bands, which pull its lower mark down to −11.8 eV, and can pull its centre too, which comes out at −3.78 eV, so neither is given as a value."]}, "run_times": {"this_property": ["Our DFT code, r²SCAN single point with density of states (20 atoms, 63 k-points, 420-point k-mesh for the density of states): 44 s on 16 vCPUs (AMD EPYC)."]}}